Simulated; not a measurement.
{"formula": "CdSe", "space_group": "I4/m", "property": "orbital make-up of the electronic states", "method": {"name": "r²SCAN+rVV10, with Löwdin's projections of the states", "program": "our DFT code", "known_error": "In our tests on 61 crystals, our DFT code and VASP agreed within 0.05 eV on a centre and 1 point on a share nine times in ten, but another choice of orbitals often changes a share by 10 to 60% of itself, and typically moves a centre by 0.1 eV, or by 0.3 for an early metal's d and 0.7 for a metal's p."}, "notes": ["Our DFT code projects the states on free atoms' orbitals, made orthogonal by Löwdin's method, and our own script averages over energy, so counts and shares are approximate.", "A shell's centre is the mean energy of the middle 80% of its filled states, over all its element's atoms, and its marks are the means around their 10% and 90% points. Its count includes its share of the bonds, so a formally empty shell has one too.", "In our tests against measurement (in arXiv:1505.05245 and arXiv:2007.11150), r²SCAN put the d states of Zn and Cd 1.6 to 3.2 eV too high.", "Energies are from the valence-band top, and states are counted down to −17 eV. A shell may have gaps between its marks, so its centre is a mean and needn't be a level. Weight in a distant band can pull a mark far out, and the centre too.", "The shares of the highest filled and the lowest empty state are means over any states that are degenerate with them. Those within 0.3 eV can differ, since a flatter band nearby can outweigh that state.", "These states are calculated without spin–orbit coupling, which would split Se 4p.", "The remaining notes are on the crystal's structure and ground state.", "The gap in r²SCAN+rVV10 is typically 20 to 30% too narrow, by our tests."], "caution": "Some of these results are doubtful; see the notes after them.", "values": {"filled_shells": {"Cd 4d": {"electrons_per_atom": 10.0, "centre_eV": -7.93, "lower_mark_eV": -8.2, "upper_mark_eV": -7.6}, "Se 4p": {"electrons_per_atom": 5.2, "centre_eV": -1.92, "lower_mark_eV": -4.6, "upper_mark_eV": -0.7}}, "shares_within_0.3_eV_of_the_valence_band_top_percent": {"Se 4p": 92, "Cd 4d": 6, "the rest": 2}, "shares_within_0.3_eV_of_the_conduction_band_bottom_percent": {"Se 4p": 14, "the rest": 86}, "shares_of_the_highest_filled_state_percent": {"Se 4p": 93, "Cd 4d": 6, "the rest": 1}, "shares_of_the_lowest_empty_state_percent": {"Se 4p": 6, "the rest": 93}}, "structure": {"cell": {"a": 11.184, "c": 4.316}, "sites": [["Cd", "8h", 0.1218, 0.3002, 0], ["Se", "8h", 0.1083, 0.7238, 0]], "relaxed_in": "r²SCAN+rVV10", "starting_structure": "a calculated one from the Alexandria database"}, "ground_state": {"method": "r²SCAN+rVV10", "program": "our DFT code", "energy_above_hull_meV_per_atom": 133, "magnetic_order": "none"}, "notes_on_the_results": {"notes": ["The rest of the states lies in shells that aren't named, such as most elements' outer s, or in no orbital, as between the atoms. At the conduction-band bottom it is so large that the named shells are a poor description. Most metals' empty p shells aren't projected on, so their neighbours' counts and shares take in part of that weight.", "The remaining notes are on the crystal's structure and ground state.", "The crystal lies 133 meV per atom above another structure of this formula, a measured one (COD 9016056) in space group P6_3mc."]}, "run_times": {"this_property": ["Our DFT code, r²SCAN+rVV10 single point with density of states (8 atoms, 6×6×6 k-mesh, 14×14×14 k-mesh for the density of states): 47 s on 16 vCPUs (AMD EPYC)."]}}